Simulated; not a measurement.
{"material": "amorphous Y₀.₈Pr₀.₂O₁.₅ on Si", "family": "amorphous insulators on silicon, germanium and other cubic channels", "design": {"channel": "Si", "host": "Y", "guest": "Pr", "share": 0.2, "nitrogen": 0}, "what": "one periodic stack of amorphous Y₀.₈Pr₀.₂O₁.₅ and Si(001), with two interfaces", "formula": "Pr9Y35O82Si88", "method": "A stack is periodic, with two abrupt interfaces on Si(001), and has no native oxide, interlayer, hydrogen or fixed charge. The insulator has just enough extra anions to take the electrons of the faces' cut bonds. The insulator was melted and quenched between the faces by the learned potential PET-MAD, with every mass set to 25 u, under restraints that keep the channel whole, its back bonds free of anions, the anions apart and the film unpolarised. Then r²SCAN relaxed it for up to about eight steps at one k-point, with the channel's inner planes held, and lined up the two sides by the potentials at their atoms. The insulator's edges are medians over 6 cells of the glass alone, which PET-MAD quenched and r²SCAN relaxed. They are from PBE0 with 1/ε∞ of exact exchange, in one snapshot of PET-MAD's zero-point and 300 K vibrations. The channel's edges are HSE06's at r²SCAN's lattice, with the valence edge raised as spin–orbit coupling raises r²SCAN's. The code is our DFT code, but for the channel's lattice and spin–orbit shift and the glass's ε∞, which are VASP's.", "check_against_measurements": {"summary": "This method failed its check, against internal photoemission from one group on 12 channels and photoemission from seven groups on silicon. Between channels, a change in the insulator's conduction edge over the channel's valence edge was 0.68 eV off (root mean square), where 0.5 was allowed and predicting no change gives 0.70. A change of insulator was 0.69 eV off for electrons, against 0.64, and 0.87 for holes, against 0.92. Without silica, both were about twice as far off as predicting no change. Against internal photoemission, the conduction edges of insulators other than silica lay 0.5 eV too low on silicon, on average, and 0.5 eV too high on germanium. Barriers for holes were 0.7 eV too high on average, and Al₂O₃'s and HfO₂'s on silicon 0.9 to 2.3 eV too high. Nine of the alloy channels weren't compared, SiGe among them. The channel's gap, which the barrier for electrons subtracts, is unchecked, as are the density, the permittivity and the bonds.", "properties": {}}, "known_limit": "Where our DFT code holds a lanthanide's 4f shell in the core, it uses pslibrary's PAW files with an added f projector. That projector was set by agreement with VASP, so a repeat in VASP isn't wholly independent.", "caveats": ["The potential feels no long-range field, and it sets where the ions near the interface end up, and so the interface's dipole. Melting eight pairs again in r²SCAN moved their mean barriers by up to 0.7 eV, and the standard errors leave that out.", "A stack has a gap if r²SCAN gives it over 0.3 eV at its one k-point. The others are averaged in, and the mean is unsound if they are the majority.", "The learned potential treated Pr as La. DFT has Pr with its 4f shell in the core, so the edges leave out any 4f levels.", "By our own rule, a cell is partly crystallised if its cations' strongest Bragg peak is over half a perfect crystal's. Glassy ones have 0.15 to 0.4 of it, and some lie between.", "The hybrid's gaps of these glasses can miss those of real films by about 2 eV either way. Silica's is 9.9 eV against a measured 8.9 (Afanas'ev and Stesmans, 2000)."], "against_photoemission": "This very pair wasn't compared. In the check's Y₂O₃ on Si, the insulator's conduction edge over the channel's valence edge is 0.13 eV below the median of 2 series of measurements (whose values span 0.4 eV), and the barrier for holes is 0.14 eV below the median of 2 series of measurements (whose values span 0.8 eV). This design may miss by another amount.", "this_stack": {"electron_barrier_ev": 1.927, "hole_barrier_ev": 2.386, "r2scan_gap_at_one_k_point_ev": 1.169}, "mean_of_all_stacks": {"electron_barrier_ev": 1.777, "hole_barrier_ev": 2.537, "percent_with_a_gap": 90.0}, "partly_crystallised": false, "strongest_bragg_peak_of_the_cations": 0.261, "mean_atom_of_the_channel_faces": {"bonds_to_insulator_anions": 2.0, "bonds_to_insulator_cations": 0.0, "bonds_along_the_face": 0.0, "share_with_under_four_bonds": 0.0}, "largest_force_left_ev_angstrom": 0.036, "quench_ps": 13.8, "structure_from_learned_potential": {"lattice_angstrom": [[10.88, 0.0, 0.0], [0.0, 10.88, 0.0], [0.0, 0.0, 32.143]], "sites_fractional": [["Si", 0.9781, 0.987, 0.425], ["Si", 0.2695, 0.2633, 0.4252], ["Si", 0.0148, 0.5262, 0.4222], ["Si", 0.244, 0.7171, 0.4269], ["Si", 0.5215, 0.0122, 0.4263], ["Si", 0.7318, 0.2175, 0.4223], ["Si", 0.4855, 0.4645, 0.423], ["Si", 0.7706, 0.7655, 0.4254], ["Si", 0.1248, 0.3737, 0.3831], ["Si", 0.378, 0.1207, 0.3835], ["Si", 0.1322, 0.8733, 0.3874], ["Si", 0.3777, 0.6125, 0.3815], ["Si", 0.6261, 0.3628, 0.3807], ["Si", 0.8748, 0.119, 0.379], ["Si", 0.6242, 0.8699, 0.3831], ["Si", 0.875, 0.6288, 0.3803], ["Si", 0.0001, 0.2502, 0.3393], ["Si", 0.2492, 0.9984, 0.3412], ["Si", 0.0043, 0.7553, 0.3399], ["Si", 0.2478, 0.4971, 0.3385], ["Si", 0.4974, 0.2454, 0.3382], ["Si", 0.7466, 0.9945, 0.3382], ["Si", 0.4987, 0.7465, 0.34], ["Si", 0.7483, 0.4982, 0.3398], ["Si", 0.125, 0.125, 0.2962], ["Si", 0.375, 0.375, 0.2962], ["Si", 0.125, 0.625, 0.2962], ["Si", 0.375, 0.875, 0.2962], ["Si", 0.625, 0.125, 0.2962], ["Si", 0.875, 0.375, 0.2962], ["Si", 0.625, 0.625, 0.2962], ["Si", 0.875, 0.875, 0.2962], ["Si", 0.0, 0.0, 0.2539], ["Si", 0.25, 0.25, 0.2539], ["Si", 0.0, 0.5, 0.2539], ["Si", 0.25, 0.75, 0.2539], ["Si", 0.5, 0.0, 0.2539], ["Si", 0.75, 0.25, 0.2539], ["Si", 0.5, 0.5, 0.2539], ["Si", 0.75, 0.75, 0.2539], ["Si", 0.125, 0.375, 0.2115], ["Si", 0.375, 0.125, 0.2115], ["Si", 0.125, 0.875, 0.2115], ["Si", 0.375, 0.625, 0.2115], ["Si", 0.625, 0.375, 0.2115], ["Si", 0.875, 0.125, 0.2115], ["Si", 0.625, 0.875, 0.2115], ["Si", 0.875, 0.625, 0.2115], ["Si", 0.0, 0.25, 0.1692], ["Si", 0.25, 0.0, 0.1692], ["Si", 0.0, 0.75, 0.1692], ["Si", 0.25, 0.5, 0.1692], ["Si", 0.5, 0.25, 0.1692], ["Si", 0.75, 0.0, 0.1692], ["Si", 0.5, 0.75, 0.1692], ["Si", 0.75, 0.5, 0.1692], ["Si", 0.125, 0.125, 0.1269], ["Si", 0.375, 0.375, 0.1269], ["Si", 0.125, 0.625, 0.1269], ["Si", 0.375, 0.875, 0.1269], ["Si", 0.625, 0.125, 0.1269], ["Si", 0.875, 0.375, 0.1269], ["Si", 0.625, 0.625, 0.1269], ["Si", 0.875, 0.875, 0.1269], ["Si", 0.0005, 0.0015, 0.0837], ["Si", 0.25, 0.25, 0.0841], ["Si", 0.0009, 0.4981, 0.0856], ["Si", 0.2504, 0.7548, 0.0845], ["Si", 0.5027, 0.9966, 0.0857], ["Si", 0.7471, 0.2551, 0.0846], ["Si", 0.5016, 0.5021, 0.0825], ["Si", 0.7496, 0.7501, 0.0835], ["Si", 0.1256, 0.3777, 0.0419], ["Si", 0.3803, 0.1224, 0.0442], ["Si", 0.1316, 0.884, 0.0404], ["Si", 0.3828, 0.6397, 0.042], ["Si", 0.6305, 0.3813, 0.0386], ["Si", 0.8732, 0.1297, 0.0435], ["Si", 0.6268, 0.8784, 0.0409], ["Si", 0.878, 0.6216, 0.0432], ["Si", 0.977, 0.2677, 0.0004], ["Si", 0.2795, 0.9901, 0.9969], ["Si", 0.0233, 0.7313, 0.0046], ["Si", 0.2403, 0.5288, 0.0045], ["Si", 0.5246, 0.2248, 0.0027], ["Si", 0.7352, 0.0235, 0.0005], ["Si", 0.4863, 0.7802, 0.9952], ["Si", 0.7807, 0.4854, 0.9953], ["Y", 0.9975, 0.2772, 0.4855], ["O", 0.9743, 0.1015, 0.8761], ["Y", 0.5347, 0.4772, 0.7971], ["O", 0.741, 0.5088, 0.8113], ["Y", 0.8472, 0.8916, 0.5091], ["O", 0.7318, 0.6041, 0.6394], ["O", 0.9713, 0.5821, 0.5615], ["Pr", 0.3869, 0.6789, 0.7094], ["O", 0.0288, 0.8183, 0.5219], ["O", 0.8152, 0.4891, 0.7115], ["O", 0.8562, 0.3688, 0.5371], ["O", 0.6965, 0.9268, 0.8082], ["Y", 0.5192, 0.288, 0.8975], ["Y", 0.9562, 0.2914, 0.8955], ["Y", 0.2336, 0.4355, 0.7551], ["Y", 0.2073, 0.4344, 0.8544], ["Y", 0.3086, 0.0058, 0.8849], ["O", 0.1016, 0.4243, 0.9161], ["Y", 0.0284, 0.3725, 0.5767], ["O", 0.2394, 0.0628, 0.8242], ["O", 0.579, 0.2707, 0.7764], ["O", 0.1298, 0.629, 0.9877], ["Y", 0.2363, 0.2867, 0.9488], ["O", 0.3067, 0.7309, 0.4725], ["O", 0.4519, 0.2629, 0.9609], ["O", 0.9494, 0.3883, 0.6373], ["O", 0.4548, 0.6804, 0.6348], ["Y", 0.7623, 0.7626, 0.9309], ["O", 0.3077, 0.4685, 0.9658], ["O", 0.4356, 0.4736, 0.7337], ["O", 0.9686, 0.7723, 0.959], ["O", 0.0237, 0.1862, 0.5469], ["Y", 0.444, 0.1996, 0.6078], ["O", 0.4859, 0.8054, 0.5539], ["Y", 0.0037, 0.9661, 0.9238], ["O", 0.6307, 0.1262, 0.9866], ["O", 0.5389, 0.4729, 0.8738], ["O", 0.3361, 0.8798, 0.6796], ["Y", 0.2276, 0.7512, 0.826], ["O", 0.3779, 0.8821, 0.9835], ["Pr", 0.3119, 0.8452, 0.6092], ["O", 0.2102, 0.216, 0.4691], ["O", 0.6589, 0.1513, 0.6977], ["Y", 0.6381, 0.7331, 0.6003], ["O", 0.4776, 0.9525, 0.4693], ["O", 0.3753, 0.3675, 0.4421], ["O", 0.2609, 0.6203, 0.8818], ["O", 0.7208, 0.866, 0.6559], ["O", 0.2048, 0.6487, 0.5957], ["O", 0.2979, 0.8212, 0.7642], ["Y", 0.0058, 0.5064, 0.6877], ["Y", 0.3669, 0.5161, 0.6046], ["O", 0.4602, 0.6564, 0.8127], ["Y", 0.4993, 0.6635, 0.5056], ["O", 0.4029, 0.853, 0.8578], ["O", 0.1339, 0.4115, 0.5175], ["O", 0.946, 0.4839, 0.4645], ["Pr", 0.7292, 0.4016, 0.6461], ["Y", 0.5061, 0.9979, 0.5352], ["O", 0.7426, 0.7306, 0.4749], ["O", 0.9697, 0.7131, 0.6742], ["O", 0.851, 0.887, 0.8839], ["O", 0.0302, 0.2008, 0.9584], ["Y", 0.4776, 0.28, 0.7083], ["Pr", 0.7459, 0.0637, 0.8622], ["Y", 0.0639, 0.7823, 0.7382], ["O", 0.4789, 0.0294, 0.7593], ["O", 0.8782, 0.735, 0.7575], ["Y", 0.0867, 0.6399, 0.9152], ["O", 0.7238, 0.0429, 0.5336], ["Y", 0.2812, 0.0232, 0.7261], ["O", 0.5569, 0.5182, 0.4625], ["Pr", 0.1334, 0.0117, 0.5367], ["Pr", 0.1551, 0.6273, 0.5208], ["O", 0.8795, 0.3736, 0.9833], ["Y", 0.8197, 0.5562, 0.5185], ["Y", 0.0442, 0.0431, 0.8057], ["O", 0.5591, 0.0069, 0.6072], ["O", 0.3098, 0.259, 0.889], ["Y", 0.4694, 0.6698, 0.8835], ["O", 0.17, 0.5695, 0.8029], ["O", 0.4932, 0.3729, 0.6437], ["O", 0.5485, 0.7409, 0.9515], ["O", 0.8722, 0.8784, 0.4357], ["O", 0.103, 0.9091, 0.6008], ["O", 0.7951, 0.2611, 0.4653], ["O", 0.3561, 0.3795, 0.8126], ["Y", 0.7424, 0.5073, 0.878], ["O", 0.4942, 0.2202, 0.5354], ["O", 0.3281, 0.0312, 0.5653], ["Y", 0.7679, 0.7022, 0.7007], ["O", 0.8512, 0.147, 0.7965], ["O", 0.7484, 0.2947, 0.8892], ["O", 0.6955, 0.2308, 0.5979], ["O", 0.7952, 0.965, 0.9589], ["O", 0.371, 0.5322, 0.5355], ["O", 0.6462, 0.5955, 0.5485], ["Y", 0.5082, 0.8453, 0.7929], ["Y", 0.6961, 0.2434, 0.5299], ["O", 0.9146, 0.6302, 0.8809], ["O", 0.2384, 0.0588, 0.9539], ["O", 0.0494, 0.3801, 0.7376], ["O", 0.152, 0.8658, 0.8951], ["O", 0.6714, 0.7028, 0.875], ["O", 0.0392, 0.8399, 0.811], ["O", 0.7496, 0.555, 0.9523], ["O", 0.1256, 0.6218, 0.4381], ["O", 0.5782, 0.7764, 0.7294], ["O", 0.3988, 0.128, 0.6705], ["Pr", 0.5454, 0.9599, 0.6815], ["O", 0.9912, 0.0486, 0.4713], ["Y", 0.9879, 0.747, 0.6039], ["Y", 0.6814, 0.1037, 0.7622], ["Y", 0.8465, 0.7594, 0.8256], ["O", 0.5184, 0.1188, 0.8621], ["O", 0.3077, 0.2284, 0.7444], ["Y", 0.3258, 0.3372, 0.5189], ["Y", 0.3969, 0.1852, 0.8053], ["Pr", 0.7692, 0.0336, 0.6093], ["O", 0.0249, 0.3482, 0.8357], ["Pr", 0.8842, 0.3739, 0.7795], ["O", 0.6255, 0.119, 0.438], ["O", 0.2891, 0.3314, 0.5864], ["O", 0.814, 0.8304, 0.5742], ["O", 0.1845, 0.5976, 0.7119], ["O", 0.0902, 0.9854, 0.7407]]}, "structure_after_r2scan": {"lattice_angstrom": [[10.88, 0.0, 0.0], [0.0, 10.88, 0.0], [0.0, 0.0, 32.143]], "sites_fractional": [["Si", 0.9772, 0.9884, 0.4242], ["Si", 0.2678, 0.2666, 0.4244], ["Si", 0.0124, 0.5255, 0.4213], ["Si", 0.2392, 0.7173, 0.4262], ["Si", 0.5207, 0.0108, 0.4249], ["Si", 0.73, 0.217, 0.4214], ["Si", 0.4841, 0.4673, 0.4225], ["Si", 0.7711, 0.7679, 0.4239], ["Si", 0.1235, 0.3746, 0.3825], ["Si", 0.376, 0.1216, 0.3836], ["Si", 0.1311, 0.8742, 0.3872], ["Si", 0.3756, 0.6145, 0.3814], ["Si", 0.6253, 0.3646, 0.3807], ["Si", 0.8744, 0.1201, 0.3784], ["Si", 0.6232, 0.8696, 0.382], ["Si", 0.8743, 0.629, 0.3795], ["Si", 1.0, 0.2502, 0.3387], ["Si", 0.249, 0.9987, 0.3407], ["Si", 0.0041, 0.7556, 0.3395], ["Si", 0.2477, 0.4975, 0.3382], ["Si", 0.4973, 0.2456, 0.3383], ["Si", 0.7468, 0.9945, 0.3377], ["Si", 0.4977, 0.746, 0.3394], ["Si", 0.7478, 0.498, 0.3393], ["Si", 0.125, 0.125, 0.2962], ["Si", 0.375, 0.375, 0.2962], ["Si", 0.125, 0.625, 0.2962], ["Si", 0.375, 0.875, 0.2962], ["Si", 0.625, 0.125, 0.2962], ["Si", 0.875, 0.375, 0.2962], ["Si", 0.625, 0.625, 0.2962], ["Si", 0.875, 0.875, 0.2962], ["Si", 0.0, 0.0, 0.2539], ["Si", 0.25, 0.25, 0.2539], ["Si", 0.0, 0.5, 0.2539], ["Si", 0.25, 0.75, 0.2539], ["Si", 0.5, 0.0, 0.2539], ["Si", 0.75, 0.25, 0.2539], ["Si", 0.5, 0.5, 0.2539], ["Si", 0.75, 0.75, 0.2539], ["Si", 0.125, 0.375, 0.2115], ["Si", 0.375, 0.125, 0.2115], ["Si", 0.125, 0.875, 0.2115], ["Si", 0.375, 0.625, 0.2115], ["Si", 0.625, 0.375, 0.2115], ["Si", 0.875, 0.125, 0.2115], ["Si", 0.625, 0.875, 0.2115], ["Si", 0.875, 0.625, 0.2115], ["Si", 0.0, 0.25, 0.1692], ["Si", 0.25, 0.0, 0.1692], ["Si", 0.0, 0.75, 0.1692], ["Si", 0.25, 0.5, 0.1692], ["Si", 0.5, 0.25, 0.1692], ["Si", 0.75, 0.0, 0.1692], ["Si", 0.5, 0.75, 0.1692], ["Si", 0.75, 0.5, 0.1692], ["Si", 0.125, 0.125, 0.1269], ["Si", 0.375, 0.375, 0.1269], ["Si", 0.125, 0.625, 0.1269], ["Si", 0.375, 0.875, 0.1269], ["Si", 0.625, 0.125, 0.1269], ["Si", 0.875, 0.375, 0.1269], ["Si", 0.625, 0.625, 0.1269], ["Si", 0.875, 0.875, 0.1269], ["Si", 0.9999, 0.0019, 0.0835], ["Si", 0.2492, 0.2503, 0.0839], ["Si", 0.0002, 0.4984, 0.0853], ["Si", 0.2504, 0.7547, 0.0842], ["Si", 0.5017, 0.9971, 0.0856], ["Si", 0.7464, 0.2553, 0.0842], ["Si", 0.5011, 0.5023, 0.0823], ["Si", 0.749, 0.7499, 0.0834], ["Si", 0.1238, 0.3768, 0.0413], ["Si", 0.3786, 0.1227, 0.0439], ["Si", 0.1298, 0.8839, 0.0398], ["Si", 0.3811, 0.6382, 0.0411], ["Si", 0.6281, 0.3804, 0.0377], ["Si", 0.8715, 0.1288, 0.043], ["Si", 0.625, 0.8775, 0.0408], ["Si", 0.876, 0.6211, 0.0425], ["Si", 0.9747, 0.2675, 0.9998], ["Si", 0.2781, 0.9899, 0.9967], ["Si", 0.0211, 0.7311, 0.0039], ["Si", 0.2377, 0.5278, 0.0034], ["Si", 0.5219, 0.2236, 0.0015], ["Si", 0.7321, 0.0231, 1.0], ["Si", 0.4836, 0.7806, 0.9948], ["Si", 0.7789, 0.4846, 0.9947], ["Y", 0.9929, 0.2786, 0.4852], ["O", 0.9651, 0.1049, 0.875], ["Y", 0.5252, 0.482, 0.7958], ["O", 0.7331, 0.5133, 0.8103], ["Y", 0.8406, 0.8919, 0.509], ["O", 0.7131, 0.6024, 0.64], ["O", 0.9603, 0.5852, 0.5593], ["Pr", 0.3757, 0.6861, 0.7085], ["O", 0.0224, 0.82, 0.5212], ["O", 0.8025, 0.4846, 0.7121], ["O", 0.8451, 0.3723, 0.5359], ["O", 0.6897, 0.9302, 0.8057], ["Y", 0.5183, 0.2887, 0.896], ["Y", 0.9481, 0.2934, 0.8959], ["Y", 0.2233, 0.4421, 0.7543], ["Y", 0.1972, 0.4391, 0.8532], ["Y", 0.2956, 0.0074, 0.8842], ["O", 0.0964, 0.4249, 0.9152], ["Y", 0.0112, 0.379, 0.5757], ["O", 0.2295, 0.0624, 0.822], ["O", 0.5651, 0.278, 0.7742], ["O", 0.1274, 0.6286, 0.9868], ["Y", 0.2341, 0.2855, 0.9471], ["O", 0.3, 0.7322, 0.472], ["O", 0.4495, 0.2616, 0.9594], ["O", 0.9378, 0.3957, 0.6367], ["O", 0.4421, 0.685, 0.6348], ["Y", 0.7563, 0.7628, 0.93], ["O", 0.3024, 0.4683, 0.9639], ["O", 0.4231, 0.4811, 0.7328], ["O", 0.965, 0.7717, 0.9582], ["O", 0.0125, 0.1907, 0.5466], ["Y", 0.4442, 0.2063, 0.6078], ["O", 0.4742, 0.8067, 0.5537], ["Y", 0.9928, 0.9666, 0.9226], ["O", 0.6279, 0.1251, 0.9852], ["O", 0.5311, 0.4744, 0.8722], ["O", 0.3263, 0.8869, 0.6786], ["Y", 0.2188, 0.7559, 0.8253], ["O", 0.3757, 0.882, 0.9823], ["Pr", 0.305, 0.8511, 0.608], ["O", 0.2066, 0.2218, 0.4682], ["O", 0.6465, 0.1551, 0.6969], ["Y", 0.6277, 0.7336, 0.6004], ["O", 0.48, 0.9481, 0.4679], ["O", 0.3738, 0.3703, 0.441], ["O", 0.2516, 0.6242, 0.881], ["O", 0.7081, 0.8657, 0.6554], ["O", 0.1962, 0.6558, 0.5931], ["O", 0.2885, 0.8242, 0.7629], ["Y", 0.9917, 0.5093, 0.6882], ["Y", 0.3584, 0.5222, 0.6034], ["O", 0.4515, 0.6608, 0.8123], ["Y", 0.4895, 0.6678, 0.5047], ["O", 0.3946, 0.8571, 0.8573], ["O", 0.1262, 0.4135, 0.518], ["O", 0.9413, 0.4827, 0.4631], ["Pr", 0.7189, 0.3977, 0.6484], ["Y", 0.4956, 0.9991, 0.534], ["O", 0.7422, 0.7322, 0.4731], ["O", 0.9565, 0.7137, 0.6729], ["O", 0.8434, 0.8875, 0.8825], ["O", 0.0279, 0.2012, 0.9576], ["Y", 0.4645, 0.2851, 0.708], ["Pr", 0.7421, 0.0668, 0.8596], ["Y", 0.0534, 0.7831, 0.7373], ["O", 0.469, 0.0331, 0.7578], ["O", 0.8685, 0.733, 0.756], ["Y", 0.0781, 0.6365, 0.915], ["O", 0.7143, 0.0416, 0.5335], ["Y", 0.2698, 0.0276, 0.7257], ["O", 0.5543, 0.5223, 0.4621], ["Pr", 0.1211, 0.0142, 0.5376], ["Pr", 0.1482, 0.629, 0.5203], ["O", 0.8769, 0.3725, 0.9817], ["Y", 0.8088, 0.5576, 0.5162], ["Y", 0.0355, 0.042, 0.8047], ["O", 0.5432, 0.0057, 0.6069], ["O", 0.3053, 0.2523, 0.8867], ["Y", 0.4614, 0.6725, 0.8826], ["O", 0.1606, 0.5744, 0.8025], ["O", 0.4886, 0.3778, 0.6439], ["O", 0.545, 0.7413, 0.9508], ["O", 0.87, 0.882, 0.4346], ["O", 0.0949, 0.9116, 0.6003], ["O", 0.7912, 0.2594, 0.4649], ["O", 0.3455, 0.3851, 0.8115], ["Y", 0.7344, 0.5095, 0.8769], ["O", 0.488, 0.2199, 0.5343], ["O", 0.3166, 0.0296, 0.5619], ["Y", 0.7539, 0.7039, 0.6998], ["O", 0.8391, 0.1539, 0.7954], ["O", 0.741, 0.2974, 0.8881], ["O", 0.6826, 0.2328, 0.5979], ["O", 0.7912, 0.9641, 0.9582], ["O", 0.3619, 0.536, 0.5343], ["O", 0.6383, 0.6029, 0.547], ["Y", 0.4992, 0.8507, 0.7923], ["Y", 0.6899, 0.2418, 0.5299], ["O", 0.9068, 0.631, 0.8803], ["O", 0.2372, 0.0596, 0.9538], ["O", 0.0401, 0.3844, 0.7374], ["O", 0.1434, 0.8736, 0.8925], ["O", 0.6636, 0.7042, 0.874], ["O", 0.0296, 0.84, 0.8091], ["O", 0.7467, 0.5546, 0.9516], ["O", 0.1214, 0.6221, 0.4376], ["O", 0.5659, 0.7812, 0.7287], ["O", 0.3886, 0.1344, 0.6697], ["Pr", 0.5337, 0.9651, 0.6816], ["O", 0.9919, 0.0511, 0.4702], ["Y", 0.9824, 0.7485, 0.6028], ["Y", 0.6671, 0.1104, 0.7617], ["Y", 0.8366, 0.7587, 0.8242], ["O", 0.5238, 0.1267, 0.8573], ["O", 0.2961, 0.2324, 0.7442], ["Y", 0.3186, 0.3393, 0.519], ["Y", 0.3853, 0.1907, 0.8053], ["Pr", 0.7535, 0.0294, 0.6084], ["O", 0.0133, 0.354, 0.836], ["Pr", 0.8743, 0.3736, 0.78], ["O", 0.6239, 0.1177, 0.4361], ["O", 0.2909, 0.3355, 0.586], ["O", 0.8066, 0.8326, 0.5739], ["O", 0.1722, 0.6029, 0.711], ["O", 0.0787, 0.9873, 0.7398]]}, "definitions": "The barrier for holes is the channel's valence edge less the insulator's, and that for electrons is the insulator's conduction edge less the channel's. By our own rule, the glass's valence edge passes over one filled level for every 20 anions, which in oxides usually puts it 0.2 to 0.7 eV under the highest, and with nitrogen can put it further. Its conduction edge passes over up to as many empty levels that are spread over fewer than ten atoms.", "run_times": ["r²SCAN and HSE06 on the channel's crystal in our DFT code (8 atoms): 26 s on 16 vCPUs (Intel Xeon).", "melt, quench and vibrations of the glass with PET-MAD, 6 runs (100 atoms): 2,038 to 2,684 s each on 4 vCPUs (AMD EPYC).", "r²SCAN relaxation of the glass in our DFT code, 6 runs (100 atoms): 202 to 702 s each on 16 vCPUs (AMD EPYC).", "levels of the glass in our DFT code, once with HSE06 and twice with dielectric-dependent PBE0, 6 runs (100 atoms): 234 to 413 s each on 16 vCPUs (AMD EPYC, Intel Xeon).", "melt and quench of the insulator on the channel with PET-MAD, 10 runs (214 atoms): 540 to 1,103 s each on 16 vCPUs (AMD EPYC, Intel Xeon).", "r²SCAN relaxation of the stack in our DFT code, 10 runs (214 atoms): 130 to 436 s each on 16 vCPUs (AMD EPYC, Intel Xeon)."]}